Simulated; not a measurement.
{"formula": "Ca2Ir2InSn3", "space_group": "Cm", "property": "electric field gradients and quadrupole couplings", "method": {"name": "r²SCAN", "program": "dft", "known_error": "These runs use's own PAW data, which differ from the ground state's."}, "notes": ["The gradients are for atoms at rest. Vzz is the tensor's principal value of largest size. A coupling is the size of eQVzz/h, for the isotope's tabulated quadrupole moment Q (Stone, IAEA, INDC(NDS)-0833, 2021). A site's number counts its element's sites in the structure's order.", "Spin–orbit coupling is left out, which can move the gradients at and beside Ir, In and Sn. In our tests it moved some heavy elements' by next to nothing, and Bi's in Bi₂Se₃ by over half."], "caution": "Some of these results are doubtful; see the notes after them.", "values": {"sites": {"Ca1": {"Vzz_1e21_V_per_m2": -3.41, "asymmetry": 0.94, "isotope": "43Ca", "quadrupole_coupling_size_MHz": 3.36, "highest_NQR_line_MHz": 0.652}, "Ca2": {"Vzz_1e21_V_per_m2": -3.66, "asymmetry": 0.84, "isotope": "43Ca", "quadrupole_coupling_size_MHz": 3.61, "highest_NQR_line_MHz": 0.715}, "Ir1": {"Vzz_1e21_V_per_m2": -9.44, "asymmetry": 0.33, "Vzz_axis": "along b", "isotope": "191Ir", "quadrupole_coupling_size_MHz": 186, "highest_NQR_line_MHz": 94.8}, "Ir2": {"Vzz_1e21_V_per_m2": -6.02, "asymmetry": 0.6, "Vzz_axis": "along b", "isotope": "191Ir", "quadrupole_coupling_size_MHz": 119, "highest_NQR_line_MHz": 62.9}, "In": {"Vzz_1e21_V_per_m2": 11.0, "asymmetry": 0.13, "isotope": "115In", "quadrupole_coupling_size_MHz": 205, "highest_NQR_line_MHz": 34.2}, "Sn1": {"Vzz_1e21_V_per_m2": 15.9, "asymmetry": 0.13}, "Sn2": {"Vzz_1e21_V_per_m2": 15.0, "asymmetry": 0.36}, "Sn3": {"Vzz_1e21_V_per_m2": 12.9, "asymmetry": 0.28}}}, "structure": {"cell": {"a": 10.799, "b": 4.354, "c": 7.58, "beta": 90.33}, "sites": [["Ca", "2a", 0, 0, 0], ["Ca", "2a", 0.1354, 0, 0.5013], ["Ir", "2a", 0.279, 0, 0.9974], ["Ir", "2a", 0.8549, 0, 0.5085], ["In", "2a", 0.4257, 0, 0.2985], ["Sn", "2a", 0.4218, 0, 0.7012], ["Sn", "2a", 0.7116, 0, 0.8014], ["Sn", "2a", 0.7183, 0, 0.2058]], "relaxed_in": "r²SCAN", "starting_structure": "a calculated one from the Open Quantum Materials Database"}, "ground_state": {"method": "r²SCAN", "program": "dft", "energy_above_hull_meV_per_atom": 0, "magnetic_order": "none"}, "notes_on_the_results": {"notes": ["By Löwdin's projections in the DFT code, Ir1's d orbitals hold 8.25 electrons, and dxy + dx²−y² − (dxz + dyz)/2 − dz² is −0.01, with z along the axis of Vzz; Ir2's d orbitals hold 8.26 electrons, and dxy + dx²−y² − (dxz + dyz)/2 − dz² is −0.06, with z along the axis of Vzz. These counts move charge from anions to cations, so they compare only between sites with like neighbours, and to about 0.03 electron. A positive imbalance makes Vzz more positive, but uneven p orbitals, which aren't counted, often outweigh it.", "The gradient at Ir1 and Ir2 is less sure than the known error says.", "At Ca1, Ca2, In, Sn1, Sn2 and Sn3, a coarser mesh of k-points may change the gradient by up to a quarter, or by 0.04 × 10²¹ V/m² where it is small.", "Where the asymmetry is near 1, Vzz's sign and axis say little."]}, "run_times": {"this_property": ["r²SCAN single point with electric field gradients (8 atoms, 2,240 k-points): 39 s on 16 vCPUs (Intel Xeon).", "r²SCAN single point with electric field gradients on a coarser k-mesh as a check (8 atoms, 1,080 k-points): 3.7 min on 4 vCPUs (Intel Xeon).", "r²SCAN single point (8 atoms, 540 k-points): 21 s on 16 vCPUs (AMD EPYC).", "Together these used 31 vCPU-minutes."]}}